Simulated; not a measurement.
{"material": "AlP₀.₈₇₅Sb₀.₁₂₅/Cd₀.₁₂₅Mg₀.₈₇₅S₀.₈₇₅Te₀.₁₂₅ on Ge(110)", "family": "junctions between semiconductors of different families", "design": {"substrate": "Ge", "face": "110", "first": "AlP0.875Sb0.125", "second": "Cd0.125Mg0.875S0.875Te0.125"}, "junction": "AlP₀.₈₇₅Sb₀.₁₂₅/Cd₀.₁₂₅Mg₀.₈₇₅S₀.₈₇₅Te₀.₁₂₅ on Ge(110)", "substrate": "Ge", "face": "110", "method": "VASP. Each layer is strained to the substrate's lattice and relaxed in r²SCAN+rVV10. Its band edges are HSE06's, plus the shift that spin–orbit coupling gives the valence edge in r²SCAN. A superlattice of the two, relaxed in r²SCAN, lines them up. An alloy's conduction edge is the centre of its lowest unfolded valley. Its valence edge comes from the centre of its cell's three top levels, split again by the standard three-band formula, with its parents' calculated splitting under this strain and the cell's own strength of spin–orbit coupling.", "check_against_measurements": {"summary": "Against 14 measured junctions between families, the barrier for holes missed by 0.38 eV on average and by up to 0.75. Ten have germanium or its tin alloy as one side, six of them from one laboratory, and all ten steps came out too large in size. Only two join a III–V to a II–VI, and both came out about 0.2 eV too small. The other two, with silicon and copper chloride, came out 0.6 eV too small, and silicon-rich layers were left out of these rules after that was seen. Ten were measured on (001), where the offset depends on the interface's make-up, and all were calculated on (110). Barriers for electrons missed by 0.34 on average, their changes were no better than predicting none, and the gaps weren't scored.", "properties": {"barrier for holes": {"bar": "missed, with values 0.38 eV off on average against a bar of 0.34, though its error in a change is 0.17 where predicting no change has 0.49", "least_change_taken_as_resolved": "0.65 eV"}}, "failed": {"barrier for electrons": "an error in a change of 0.34 eV, against a bar of 0.17 and 0.33 for predicting no change"}}, "limits": "The atoms are at rest and the interfaces abrupt. Each layer is taken as coherent and uniform, whether or not it could be grown so. This method's gaps are mostly too small, by up to about 0.3 eV in cubic III–V compounds, 0.5 in cubic II–VI ones and 0.9 in ZnO, so it can close a narrow gap that is really open. Real interfaces between families mix and dope each other, which is left out. Against the centre of the top levels in cells of 256 atoms, in r²SCAN without spin–orbit coupling, an alloy's valence edge was mostly within 0.04 eV, but up to 0.12 too low in alloys of very unlike anions, whose highest, partly localised level lay up to 0.18 above it. The small cell also mixes the valleys, so the conduction edge can lie 0.3 eV above the cell's lowest level, and is then uncertain by about 0.1.", "definition": "A barrier is the step in energy that a carrier meets in passing from the first layer into the second, as the mean of the superlattice's two interfaces. For electrons it is the second layer's conduction edge less the first's, and for holes the first layer's valence edge less the second's.", "barriers_eV": {"HSE06": {"electrons": 0.232, "holes": 1.339}, "HSE06 with spin–orbit coupling": {"electrons": 0.232, "holes": 1.274}}, "alignment_as_calculated": "of type I, with both carriers in the first layer, though its smaller barrier is near enough to zero for the method's error to change the type", "first_layer": {"material": "AlP0.875Sb0.125", "cell": "one special quasirandom structure of 32 atoms", "unstrained_a_by_Vegards_law_A": 5.551, "mean_strain_in_plane_percent": 1.78, "strain_along_growth_axis_percent": -1.07, "mean_tensile_stress_in_plane_GPa": 3.2, "mean_bond_lengths_A": {"Al–P": 2.402, "Al–Sb": 2.595}, "band_gap_eV": {"HSE06": 1.735, "HSE06 with spin–orbit coupling": 1.684}, "HSE06_valleys_above_conduction_edge_eV": {"X": [0.02, 0.0, 0.04], "Δ": [0.15, 0.16, 0.17], "L": [0.94, 0.88, 1.19, 1.15], "Γ": [1.31]}, "splitting_of_top_two_valence_bands_from_its_parents_under_this_strain_eV": 0.164, "small_cells_own_highest_level_above_the_valence_edge_eV": 0.095, "structure_before_relaxing": {"cell_A": [[7.99, 0.0, 0.0], [0.0, 11.3, 0.0], [0.0, 0.0, 7.767]], "symbols": ["Al", "P", "Al", "P", "Al", "P", "Al", "P", "Al", "P", "Al", "P", "Al", "P", "Al", "P", "Al", "P", "Al", "P", "Al", "Sb", "Al", "P", "Al", "P", "Al", "P", "Al", "P", "Al", "Sb"], "positions_A": [[0.0, 0.0, 0.971], [0.0, 1.412, 2.913], [1.998, 2.825, 2.913], [1.998, 4.238, 0.971], [0.0, 0.0, 4.855], [0.0, 1.412, 6.797], [1.998, 2.825, 6.797], [1.998, 4.238, 4.855], [0.0, 5.65, 0.971], [0.0, 7.062, 2.913], [1.998, 8.475, 2.913], [1.998, 9.888, 0.971], [0.0, 5.65, 4.855], [0.0, 7.062, 6.797], [1.998, 8.475, 6.797], [1.998, 9.888, 4.855], [3.995, 0.0, 0.971], [3.995, 1.412, 2.913], [5.993, 2.825, 2.913], [5.993, 4.238, 0.971], [3.995, 0.0, 4.855], [3.995, 1.412, 6.797], [5.993, 2.825, 6.797], [5.993, 4.238, 4.855], [3.995, 5.65, 0.971], [3.995, 7.062, 2.913], [5.993, 8.475, 2.913], [5.993, 9.888, 0.971], [3.995, 5.65, 4.855], [3.995, 7.062, 6.797], [5.993, 8.475, 6.797], [5.993, 9.888, 4.855]]}, "structure_after_relaxing": {"cell_A": [[7.99, 0.0, 0.0], [0.0, 11.3, 0.0], [0.0, 0.0, 7.766]], "symbols": ["Al", "P", "Al", "P", "Al", "P", "Al", "P", "Al", "P", "Al", "P", "Al", "P", "Al", "P", "Al", "P", "Al", "P", "Al", "Sb", "Al", "P", "Al", "P", "Al", "P", "Al", "P", "Al", "Sb"], "positions_A": [[0.01, -0.01, 0.982], [0.024, 1.463, 2.888], [1.991, 2.849, 2.888], [1.976, 4.292, 0.998], [0.133, 0.115, 4.852], [0.029, 1.464, 6.826], [1.871, 2.967, 6.814], [1.977, 4.287, 4.827], [0.02, 5.64, 0.992], [0.024, 7.035, 2.892], [1.973, 8.43, 2.904], [1.976, 9.858, 0.992], [0.002, 5.667, 4.833], [0.023, 7.033, 6.816], [1.996, 8.456, 6.805], [1.956, 9.852, 4.832], [3.997, -0.136, 1.098], [3.972, 1.463, 2.87], [6.001, 2.823, 2.911], [6.016, 4.285, 0.995], [3.838, -0.012, 4.703], [3.983, 1.46, 6.816], [6.134, 2.937, 6.793], [6.017, 4.287, 4.827], [3.975, 5.614, 0.973], [3.97, 7.031, 2.894], [6.011, 8.312, 2.792], [6.021, 9.851, 0.999], [3.995, 5.64, 4.855], [3.97, 7.032, 6.818], [5.991, 8.34, 6.93], [6.012, 9.876, 4.844]]}}, "second_layer": {"material": "Cd0.125Mg0.875S0.875Te0.125", "cell": "one special quasirandom structure of 32 atoms", "unstrained_a_by_Vegards_law_A": 5.772, "mean_strain_in_plane_percent": -2.11, "strain_along_growth_axis_percent": 1.95, "mean_tensile_stress_in_plane_GPa": -1.9, "mean_bond_lengths_A": {"Cd–S": 2.53, "Cd–Te": 2.742, "Mg–S": 2.444, "Mg–Te": 2.688}, "band_gap_eV": {"HSE06": 3.306, "HSE06 with spin–orbit coupling": 3.19}, "HSE06_valleys_above_conduction_edge_eV": {"Γ": [0.0], "X": [0.61, 0.59, 0.52], "Δ": [0.79, 0.78, 0.71], "L": [1.74, 1.76, 1.56, 1.5]}, "splitting_of_top_two_valence_bands_from_its_parents_under_this_strain_eV": 0.138, "small_cells_own_highest_level_above_the_valence_edge_eV": 0.067, "structure_before_relaxing": {"cell_A": [[7.99, 0.0, 0.0], [0.0, 11.3, 0.0], [0.0, 0.0, 8.268]], "symbols": ["Cd", "S", "Mg", "S", "Mg", "S", "Mg", "S", "Mg", "S", "Cd", "S", "Mg", "S", "Mg", "Te", "Mg", "S", "Mg", "S", "Mg", "S", "Mg", "S", "Mg", "S", "Mg", "S", "Mg", "Te", "Mg", "S"], "positions_A": [[0.0, 0.0, 1.034], [0.0, 1.412, 3.101], [1.998, 2.825, 3.101], [1.998, 4.238, 1.034], [0.0, 0.0, 5.168], [0.0, 1.412, 7.235], [1.998, 2.825, 7.235], [1.998, 4.238, 5.168], [0.0, 5.65, 1.034], [0.0, 7.062, 3.101], [1.998, 8.475, 3.101], [1.998, 9.888, 1.034], [0.0, 5.65, 5.168], [0.0, 7.062, 7.235], [1.998, 8.475, 7.235], [1.998, 9.888, 5.168], [3.995, 0.0, 1.034], [3.995, 1.412, 3.101], [5.993, 2.825, 3.101], [5.993, 4.238, 1.034], [3.995, 0.0, 5.168], [3.995, 1.412, 7.235], [5.993, 2.825, 7.235], [5.993, 4.238, 5.168], [3.995, 5.65, 1.034], [3.995, 7.062, 3.101], [5.993, 8.475, 3.101], [5.993, 9.888, 1.034], [3.995, 5.65, 5.168], [3.995, 7.062, 7.235], [5.993, 8.475, 7.235], [5.993, 9.888, 5.168]]}, "structure_after_relaxing": {"cell_A": [[7.99, 0.0, 0.0], [0.0, 11.3, 0.0], [0.0, 0.0, 8.322]], "symbols": ["Cd", "S", "Mg", "S", "Mg", "S", "Mg", "S", "Mg", "S", "Cd", "S", "Mg", "S", "Mg", "Te", "Mg", "S", "Mg", "S", "Mg", "S", "Mg", "S", "Mg", "S", "Mg", "S", "Mg", "Te", "Mg", "S"], "positions_A": [[-0.017, 0.104, 1.045], [-0.025, 1.487, 3.151], [1.993, 2.808, 3.123], [1.948, 4.15, 1.07], [-0.169, 0.22, 5.199], [-0.027, 1.519, 7.252], [2.006, 2.868, 7.278], [1.966, 4.163, 5.169], [-0.03, 5.614, 1.042], [-0.101, 6.939, 3.1], [1.996, 8.349, 2.985], [2.044, 9.946, 1.017], [-0.001, 5.638, 5.199], [-0.051, 6.964, 7.304], [1.831, 8.453, 7.464], [1.985, 9.936, 5.222], [4.029, 0.073, 1.032], [4.023, 1.444, 3.087], [5.999, 2.859, 3.11], [6.027, 4.143, 1.063], [4.166, 0.206, 5.204], [4.026, 1.469, 7.31], [5.985, 2.916, 7.289], [6.024, 4.162, 5.173], [4.0, 5.446, 1.201], [4.096, 6.941, 3.095], [5.994, 8.502, 3.123], [5.962, 9.871, 1.067], [3.994, 5.497, 5.035], [4.043, 6.957, 7.299], [6.156, 8.64, 7.277], [6.01, 9.919, 5.171]]}}, "superlattice_before_relaxing": {"cell_A": [[7.99, 0.0, 0.0], [0.0, 11.3, 0.0], [0.0, 0.0, 32.177]], "symbols": ["Al", "P", "Al", "P", "Al", "P", "Al", "P", "Al", "P", "Al", "P", "Al", "P", "Al", "P", "Al", "P", "Al", "P", "Al", "Sb", "Al", "P", "Al", "P", "Al", "P", "Al", "P", "Al", "Sb", "Al", "P", "Al", "P", "Al", "P", "Al", "P", "Al", "P", "Al", "P", "Al", "P", "Al", "P", "Al", "P", "Al", "P", "Al", "Sb", "Al", "P", "Al", "P", "Al", "P", "Al", "P", "Al", "Sb", "Cd", "S", "Mg", "S", "Mg", "S", "Mg", "S", "Mg", "S", "Cd", "S", "Mg", "S", "Mg", "Te", "Mg", "S", "Mg", "S", "Mg", "S", "Mg", "S", "Mg", "S", "Mg", "S", "Mg", "Te", "Mg", "S", "Cd", "S", "Mg", "S", "Mg", "S", "Mg", "S", "Mg", "S", "Cd", "S", "Mg", "S", "Mg", "Te", "Mg", "S", "Mg", "S", "Mg", "S", "Mg", "S", "Mg", "S", "Mg", "S", "Mg", "Te", "Mg", "S"], "positions_A": [[0.01, 11.29, 0.982], [0.024, 1.463, 2.888], [1.991, 2.849, 2.888], [1.976, 4.292, 0.998], [0.133, 0.115, 4.852], [0.029, 1.464, 6.826], [1.871, 2.967, 6.814], [1.977, 4.287, 4.827], [0.02, 5.64, 0.992], [0.024, 7.035, 2.892], [1.973, 8.43, 2.904], [1.976, 9.858, 0.992], [0.002, 5.667, 4.833], [0.023, 7.033, 6.816], [1.996, 8.456, 6.805], [1.956, 9.852, 4.832], [3.997, 11.164, 1.098], [3.972, 1.463, 2.87], [6.001, 2.823, 2.911], [6.016, 4.285, 0.995], [3.838, 11.288, 4.703], [3.983, 1.46, 6.816], [6.134, 2.937, 6.793], [6.017, 4.287, 4.827], [3.975, 5.614, 0.973], [3.97, 7.031, 2.894], [6.011, 8.312, 2.792], [6.021, 9.851, 0.999], [3.995, 5.64, 4.855], [3.97, 7.032, 6.818], [5.991, 8.34, 6.93], [6.012, 9.876, 4.844], [0.01, 11.29, 8.748], [0.024, 1.463, 10.654], [1.991, 2.849, 10.654], [1.976, 4.292, 8.764], [0.133, 0.115, 12.618], [0.029, 1.464, 14.592], [1.871, 2.967, 14.581], [1.977, 4.287, 12.593], [0.02, 5.64, 8.758], [0.024, 7.035, 10.659], [1.973, 8.43, 10.67], [1.976, 9.858, 8.758], [0.002, 5.667, 12.599], [0.023, 7.033, 14.582], [1.996, 8.456, 14.571], [1.956, 9.852, 12.598], [3.997, 11.164, 8.864], [3.972, 1.463, 10.636], [6.001, 2.823, 10.677], [6.016, 4.285, 8.761], [3.838, 11.288, 12.469], [3.983, 1.46, 14.582], [6.134, 2.937, 14.559], [6.017, 4.287, 12.593], [3.975, 5.614, 8.739], [3.97, 7.031, 10.66], [6.011, 8.312, 10.559], [6.021, 9.851, 8.765], [3.995, 5.64, 12.621], [3.97, 7.032, 14.584], [5.991, 8.34, 14.697], [6.012, 9.876, 12.61], [7.973, 0.104, 16.577], [7.966, 1.487, 18.683], [1.993, 2.808, 18.655], [1.948, 4.15, 16.602], [7.822, 0.22, 20.731], [7.964, 1.519, 22.785], [2.006, 2.868, 22.81], [1.966, 4.163, 20.701], [7.96, 5.614, 16.574], [7.89, 6.939, 18.632], [1.996, 8.349, 18.518], [2.044, 9.946, 16.549], [7.989, 5.638, 20.731], [7.939, 6.964, 22.836], [1.831, 8.453, 22.996], [1.985, 9.936, 20.754], [4.029, 0.073, 16.564], [4.023, 1.444, 18.619], [5.999, 2.859, 18.642], [6.027, 4.143, 16.596], [4.166, 0.206, 20.736], [4.026, 1.469, 22.842], [5.985, 2.916, 22.821], [6.024, 4.162, 20.705], [4.0, 5.446, 16.733], [4.096, 6.941, 18.627], [5.994, 8.502, 18.655], [5.962, 9.871, 16.599], [3.994, 5.497, 20.567], [4.043, 6.957, 22.831], [6.156, 8.64, 22.809], [6.01, 9.919, 20.703], [7.973, 0.104, 24.899], [7.966, 1.487, 27.005], [1.993, 2.808, 26.977], [1.948, 4.15, 24.924], [7.822, 0.22, 29.054], [7.964, 1.519, 31.107], [2.006, 2.868, 31.133], [1.966, 4.163, 29.023], [7.96, 5.614, 24.897], [7.89, 6.939, 26.954], [1.996, 8.349, 26.84], [2.044, 9.946, 24.871], [7.989, 5.638, 29.053], [7.939, 6.964, 31.159], [1.831, 8.453, 31.318], [1.985, 9.936, 29.076], [4.029, 0.073, 24.886], [4.023, 1.444, 26.942], [5.999, 2.859, 26.964], [6.027, 4.143, 24.918], [4.166, 0.206, 29.059], [4.026, 1.469, 31.164], [5.985, 2.916, 31.143], [6.024, 4.162, 29.028], [4.0, 5.446, 25.056], [4.096, 6.941, 26.949], [5.994, 8.502, 26.978], [5.962, 9.871, 24.921], [3.994, 5.497, 28.889], [4.043, 6.957, 31.154], [6.156, 8.64, 31.132], [6.01, 9.919, 29.025]]}, "superlattice_after_relaxing": {"cell_A": [[7.99, 0.0, 0.0], [0.0, 11.3, 0.0], [0.0, 0.0, 32.177]], "symbols": ["Al", "P", "Al", "P", "Al", "P", "Al", "P", "Al", "P", "Al", "P", "Al", "P", "Al", "P", "Al", "P", "Al", "P", "Al", "Sb", "Al", "P", "Al", "P", "Al", "P", "Al", "P", "Al", "Sb", "Al", "P", "Al", "P", "Al", "P", "Al", "P", "Al", "P", "Al", "P", "Al", "P", "Al", "P", "Al", "P", "Al", "P", "Al", "Sb", "Al", "P", "Al", "P", "Al", "P", "Al", "P", "Al", "Sb", "Cd", "S", "Mg", "S", "Mg", "S", "Mg", "S", "Mg", "S", "Cd", "S", "Mg", "S", "Mg", "Te", "Mg", "S", "Mg", "S", "Mg", "S", "Mg", "S", "Mg", "S", "Mg", "S", "Mg", "Te", "Mg", "S", "Cd", "S", "Mg", "S", "Mg", "S", "Mg", "S", "Mg", "S", "Cd", "S", "Mg", "S", "Mg", "Te", "Mg", "S", "Mg", "S", "Mg", "S", "Mg", "S", "Mg", "S", "Mg", "S", "Mg", "Te", "Mg", "S"], "positions_A": [[-0.003, 11.399, 1.076], [0.025, 1.612, 2.928], [1.985, 2.993, 2.91], [1.98, 4.326, 0.976], [0.132, 0.238, 4.863], [0.029, 1.609, 6.818], [1.875, 3.112, 6.816], [1.979, 4.449, 4.836], [0.0, 5.641, 1.015], [0.031, 7.186, 2.81], [1.984, 8.609, 2.92], [1.994, 10.102, 1.081], [0.003, 5.834, 4.803], [0.024, 7.182, 6.804], [1.998, 8.599, 6.827], [1.96, 9.986, 4.866], [4.015, 11.379, 0.978], [3.976, 1.615, 2.81], [6.008, 2.949, 2.983], [6.008, 4.328, 1.077], [3.843, 11.413, 4.644], [3.987, 1.593, 6.775], [6.134, 3.085, 6.807], [6.02, 4.449, 4.86], [3.988, 5.568, 1.175], [3.969, 7.187, 2.909], [6.005, 8.477, 2.7], [6.019, 10.064, 0.92], [4.0, 5.802, 4.876], [3.972, 7.183, 6.832], [5.992, 8.49, 6.934], [6.015, 9.989, 4.808], [0.009, 11.437, 8.733], [0.02, 1.609, 10.623], [1.993, 2.988, 10.665], [1.979, 4.433, 8.773], [0.134, 0.256, 12.57], [0.035, 1.668, 14.468], [1.911, 3.07, 14.565], [1.988, 4.434, 12.609], [0.019, 5.785, 8.749], [0.023, 7.177, 10.654], [1.973, 8.577, 10.669], [1.974, 10.008, 8.766], [-0.001, 5.802, 12.598], [0.028, 7.143, 14.564], [1.994, 8.504, 14.475], [1.96, 10.005, 12.593], [3.996, 11.315, 8.856], [3.972, 1.599, 10.65], [5.996, 2.964, 10.677], [6.014, 4.428, 8.771], [3.837, 11.452, 12.516], [3.972, 1.52, 14.712], [6.089, 3.001, 14.479], [6.002, 4.433, 12.587], [3.978, 5.759, 8.739], [3.973, 7.187, 10.643], [6.014, 8.472, 10.599], [6.022, 9.999, 8.782], [3.994, 5.794, 12.587], [3.958, 7.144, 14.532], [5.985, 8.373, 14.708], [6.009, 10.026, 12.692], [7.948, 0.027, 16.372], [7.956, 1.341, 18.586], [1.986, 2.671, 18.6], [1.954, 4.186, 16.609], [7.827, 0.121, 20.675], [7.961, 1.37, 22.775], [2.007, 2.72, 22.805], [1.961, 3.983, 20.683], [7.98, 5.649, 16.577], [7.884, 6.767, 18.738], [1.982, 8.156, 18.483], [1.992, 9.705, 16.45], [7.989, 5.451, 20.79], [7.946, 6.819, 22.863], [1.844, 8.315, 22.957], [1.984, 9.805, 20.695], [4.012, -0.233, 16.796], [4.034, 1.322, 18.704], [6.006, 2.754, 18.53], [6.029, 4.17, 16.493], [4.166, 0.084, 20.803], [4.019, 1.327, 22.896], [5.976, 2.768, 22.812], [6.027, 3.978, 20.668], [3.993, 5.568, 16.465], [4.097, 6.767, 18.581], [6.0, 8.299, 18.774], [5.996, 9.611, 16.688], [3.993, 5.302, 20.511], [4.041, 6.788, 22.779], [6.149, 8.484, 22.802], [6.017, 9.805, 20.733], [7.968, -0.041, 24.908], [7.969, 1.344, 27.03], [1.988, 2.675, 26.969], [1.955, 4.009, 24.916], [7.825, 0.104, 29.105], [7.967, 1.35, 31.253], [2.008, 2.779, 31.172], [1.967, 4.005, 29.025], [7.967, 5.462, 24.916], [7.896, 6.772, 26.985], [1.999, 8.202, 26.856], [2.037, 9.78, 24.864], [7.991, 5.477, 29.083], [7.941, 6.858, 31.182], [1.813, 8.42, 31.44], [1.966, 9.786, 29.101], [4.021, -0.093, 24.912], [4.018, 1.31, 26.951], [6.004, 2.718, 26.967], [6.031, 3.997, 24.915], [4.153, 0.047, 29.046], [4.027, 1.33, 31.169], [5.987, 2.838, 31.249], [6.032, 3.987, 29.062], [4.008, 5.309, 25.038], [4.097, 6.772, 26.965], [6.002, 8.329, 26.949], [5.957, 9.713, 24.912], [4.004, 5.326, 28.915], [4.04, 6.923, 31.119], [6.175, 8.615, 31.063], [6.018, 9.807, 28.932]]}, "run_times": ["r²SCAN+rVV10 relaxation of a strained layer in VASP, 2 runs (32 atoms): 1,434 to 2,683 s each on 16 vCPUs (AMD EPYC, Intel Xeon).", "r²SCAN and HSE06 levels of a strained layer in VASP, 2 runs (32 atoms): 561 to 1,114 s each on 16 vCPUs (AMD EPYC).", "r²SCAN levels of a strained layer, without and with spin–orbit coupling, in VASP, 2 runs (32 atoms): 474 to 1,234 s each on 16 vCPUs (AMD EPYC).", "r²SCAN relaxation of the superlattice in VASP (128 atoms): 3,500 s on 60 vCPUs (AMD EPYC)."]}